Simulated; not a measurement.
{"material": "amorphous La₅₁Ti₄₉ oxide", "nominal_atomic_percent": {"La": 18.58, "O": 63.57, "Ti": 17.85}, "how_its_cells_were_made": "The learned potential PET-MAD-S 1.6 cooled 6 melts of about 97 atoms (starting temperature 3600 to 4000 K) at 80 to 89 K/ps, with its pressure corrected to DFT's, to 45% of their starting temperature, and then to 300 K in a few ps. VASP, in r²SCAN+rVV10 without spin, then relaxed each glass's atoms and volume at 0 K. Springs kept the hot anions from pairing. So fast a quench leaves more disorder than a real glass has, and the composition may really crystallise or unmix.", "cell": "Number 4 of 6. One cell's values scatter about the glass's.", "atoms_in_the_cell": {"La": 18, "O": 63, "Ti": 18}, "structure": {"method": "A learned potential's quench, last relaxed in r²SCAN+rVV10 by our DFT code.", "cubic_cell_side_angstrom": 11.227, "positions_angstrom": {"La": [[8.81, 4.9, 2.77], [5.86, 10.61, 5.22], [7.22, 8.75, 9.24], [9.21, 10.33, 6.49], [1.77, 11.06, 6.69], [9.31, 11.16, 1.15], [2.84, 9.34, 10.55], [6.4, 2.0, 2.42], [7.75, 3.46, 7.61], [3.26, 8.89, 3.36], [3.95, 2.85, 7.03], [1.17, 7.23, 6.93], [0.62, 3.13, 1.76], [10.65, 5.95, 10.45], [0.18, 3.58, 7.33], [6.29, 5.23, 11.1], [10.92, 8.07, 3.26], [4.8, 4.86, 3.33]], "O": [[6.6, 4.23, 1.92], [7.44, 3.81, 9.87], [7.3, 6.67, 1.99], [10.01, 3.97, 9.15], [2.37, 1.81, 5.49], [4.16, 9.88, 1.23], [5.89, 7.41, 7.72], [8.49, 8.91, 2.47], [8.54, 1.64, 9.16], [7.61, 8.82, 5.28], [3.93, 4.14, 9.3], [7.98, 0.56, 4.91], [4.8, 9.44, 8.95], [8.94, 6.8, 4.28], [1.28, 5.36, 8.85], [1.68, 1.28, 2.87], [2.13, 2.53, 11.15], [5.58, 4.51, 6.68], [10.8, 0.52, 5.3], [4.04, 2.42, 2.09], [3.15, 0.39, 9.78], [10.5, 5.94, 6.83], [4.03, 4.8, 0.85], [10.53, 8.41, 5.66], [0.45, 8.0, 9.54], [3.43, 6.61, 7.65], [2.49, 4.09, 3.38], [9.81, 4.1, 0.67], [6.38, 11.22, 10.14], [0.8, 10.63, 10.55], [10.2, 1.52, 2.96], [6.97, 11.12, 1.86], [10.97, 10.41, 8.01], [5.51, 2.55, 11.19], [11.03, 4.48, 3.74], [6.77, 10.58, 7.49], [9.51, 2.71, 6.24], [3.37, 6.89, 10.57], [1.41, 1.79, 8.31], [5.79, 8.94, 3.24], [8.2, 6.75, 10.52], [9.96, 6.91, 1.38], [7.89, 5.75, 6.71], [1.49, 10.08, 4.47], [10.83, 1.73, 11.01], [2.45, 9.06, 7.86], [4.26, 8.85, 5.78], [1.87, 8.1, 1.39], [10.98, 10.23, 2.46], [8.95, 8.24, 7.73], [4.14, 0.12, 3.83], [3.73, 6.72, 2.58], [8.09, 1.9, 0.46], [1.24, 5.37, 0.85], [1.85, 4.69, 6.13], [6.6, 8.57, 0.29], [6.15, 6.49, 4.57], [5.87, 1.93, 8.41], [4.24, 0.36, 7.0], [9.29, 9.44, 10.65], [8.06, 3.03, 3.9], [4.78, 2.69, 4.63], [1.5, 6.91, 4.41]], "Ti": [[10.84, 9.56, 9.6], [9.45, 2.82, 10.52], [5.91, 9.69, 1.53], [1.39, 5.06, 4.41], [5.37, 0.06, 8.44], [6.2, 6.16, 6.38], [3.86, 3.06, 0.4], [3.32, 1.74, 3.9], [0.44, 0.19, 3.65], [2.65, 6.46, 1.09], [6.93, 1.73, 10.14], [8.35, 7.7, 0.93], [3.02, 5.66, 9.19], [4.17, 8.37, 7.51], [1.56, 1.16, 10.02], [9.27, 7.11, 6.27], [7.4, 7.88, 3.77], [9.24, 1.84, 4.62]]}}, "density": {"method": "The volume that VASP's r²SCAN+rVV10 gave after the learned potential's quench.", "known_error": "It was 4% from the measured density (root mean square) in 45 oxide glasses and dense films.", "g_per_cm3": 5.13}, "thermal_conductivity": {"method": "Calculated by the harmonic theory of Allen and Feldman, in r²SCAN+rVV10 without spin, by our plane-wave PAW DFT code. That relaxed the cell's atoms again at its volume, to 0.003 eV/Å, and found its force constants by perturbation theory, at 500 eV and Γ. They were interpolated to 4×4×4 wavevectors, with the long-ranged forces of the Born charges. A mode's diffusivity sums its couplings to the others by the heat flux, and we gave that sum's delta function a Gaussian's standard deviation of 1 meV, which is four spacings of the lower half of the modes. The modes have Bose–Einstein statistics, and the structure is frozen at every temperature. Anharmonicity, the long free paths of sound waves, any electrons' heat and a film's interfaces are left out.", "known_error": "It usually reads low, and it failed its check on films. For about 55 bulk oxide glasses at room temperature, it gave a median 0.8 of the measured value, and 0.65 to 1.1 for eight in ten. About a quarter of those were measured as diffusivities, which we multiplied by our own heat capacities. For 19 oxide and nitride films the median was 0.8 too, but that range was 0.5 to 1.6, and it predicted the changes between one laboratory's films no better than assuming none. In–Zn and In–Ga–Zn oxides read 0.45 to 0.75, and no oxide of Hf or Zr could be checked. Other temperatures are nearly unchecked, and the cold values can be much lower still, as Si₃N₄'s was at 100 K.", "at_300_k_w_per_m_k": 0.723, "along_x_y_and_z_at_300_k_w_per_m_k": [0.751, 0.728, 0.69], "by_temperature_w_per_m_k": {"100 K": 0.379, "150 K": 0.51, "200 K": 0.605, "250 K": 0.673, "300 K": 0.723, "400 K": 0.785, "500 K": 0.82, "600 K": 0.842}}, "dielectric_response": {"method": "Perturbation theory in r²SCAN+rVV10 by our DFT code, on a shifted 2×2×2 mesh, with the ions' part from the harmonic modes at Γ. One soft mode can dominate that part in a cell.", "known_error": "These weren't themselves checked against measurements. In 356 oxide cells both constants were a median 2% above those of a method in VASP, whose static constant erred by about 25% against measured oxides. That one was 1.6 to 1.8 times too high for five of nine films with much La or Zr, and only 0.4 to 0.6 of the four highest measured constants, those of Nb₂O₅, SrTa₂O₆, LaLuO₃ and a bismuth borate.", "electronic_dielectric_constant": 4.39, "static_dielectric_constant": 20.3, "mean_born_charges_e": {"La": 4.29, "O": -2.49, "Ti": 4.41}}, "run_times": ["r²SCAN+rVV10 relaxation, perturbation theory with a field and Allen–Feldman sums in our DFT code (99 atoms): 590 s on 16 vCPUs (AMD EPYC)."]}